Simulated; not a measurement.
{"formula": "SrAg2Zn3", "space_group": "P6/mmm", "property": "optical response and colour of a metal", "method": {"name": "r²SCAN", "program": "dft", "known_error": "In our tests on 21 metals, its reflectance near 633 nm missed the measured one by 4 percentage points in the median, but by 19 to 28 in copper, TiN and AuAl₂, and in an earlier test by 38 in VN."}, "notes": ["The spectrum is that of independent particles, without local fields or spin–orbit coupling. The free electrons' damping isn't calculated, but taken as 0.1 eV. The transitions between bands are smeared by 0.1 eV, and their lifetimes, which would smooth peaks and dips, are left out.", "A reflectance is a flat surface's at normal incidence, and the colour is that of its mirror reflection in daylight. They and ε are means over polarisations. The film is free-standing and has that mean ε, and the sunlight is AM1.5G. The sphere is far smaller than the wavelength, and a value for a range is a mean over photon energy.", "r²SCAN puts the filled d bands of Ag too high, so any transitions from them begin too low, in a true metal by some tenths of an eV.", "The lowest plasmon is taken as the first energy at which ε₁ rises through zero with an ε₂ under 2, or under 5 if that zero is sharp. The strongest peak of energy loss can lie far higher. Over 8 eV ε₁ often grazes zero, so the plasmon can be many eV wide, and another zero could have counted. Its energy hasn't been tested against measurement."], "structure": {"cell": {"a": 5.524, "c": 4.443}, "sites": [["Sr", "1a", 0, 0, 0], ["Ag", "2c", "1/3", "2/3", 0], ["Zn", "3g", 0.5, 0, 0.5]], "relaxed_in": "r²SCAN", "starting_structure": "a calculated one from the Alexandria database"}, "values": {"unscreened_plasma_energy_of_free_electrons_eV": 6.61, "least_unscreened_plasma_energy_over_polarisations_eV": 6.21, "polarisation_of_plasmon_and_onset": "along c", "lowest_plasmon_eV": 9.16, "interband_onset_eV": null, "reflectance_percent": {"450 nm": 62, "550 nm": 73, "633 nm": 71, "650 nm": 71}, "permittivity_at_633_nm": {"ε1": -13, "ε2": 12}, "interband_ε2": {"0.5 eV": 59, "0.75 eV": 36, "1 eV": 26, "1.25 eV": 18, "1.5 eV": 12, "2 eV": 11, "3 eV": 6.1, "5 eV": 5.3}, "plasmonic_quality_−ε1/ε2_at_633_nm": 1.1, "colour_CIELAB": {"L*": 88, "a*": -2, "b*": 8, "C*": 8}, "sunlight_absorbed_by_an_opaque_piece_percent": 23, "daylight_through_a_10_nm_film_percent": 36, "width_of_hyperbolic_range_eV": 0.0, "absorption_of_a_small_sphere_in_water_um2_per_um3": {"400 to 700 nm": 25, "700 to 1350 nm": 3.2}, "mean_interband_ε2_from_800_to_2500_nm": 28}, "ground_state": {"method": "r²SCAN", "program": "dft", "energy_above_hull_meV_per_atom": 20, "magnetic_order": "none"}, "notes_on_the_results": {"notes": ["The free electrons' plasma energy is 6.61 eV (6.2 across c and 7.4 along c). The plasmon is given for light polarised along c, where the crystal conducts best. That polarisation's ε₁ first rises through zero at 4.30 eV, but with an ε₂ of 3.1 that is too damped to count as a plasmon. With such a loss a zero counts only if its width is under a fifth of its energy, and this one's width is 0.87 eV. The lowest zero that is sharp, or has little loss, is the plasmon at 9.16 eV.", "Up to 8 eV, the mean ε₂ of the transitions between bands has a local peak of 5.4 at 4.9 eV. For light polarised along c, the ε₂ of the transitions between bands is already over 1 at 0.3 eV, the lowest energy that is looked at, so no onset is given. A clear window, in which it stays under 1 just above the plasmon, is looked for only where the plasmon lies under 5 eV.", "At 633 nm, depending on the polarisation, it reflects 69% across c and 75% along c, a contrast of 6 points.", "Between 0.5 and 5 eV, a small sphere of it in water absorbs with its most prominent peak at 3.78 eV, where its cross-section for each volume is 104 μm² per μm³ and ε is −2.5 + 2.8i for the polarisation that absorbs most. The sphere's plasmon needs ε₁ near −3.5 and a small ε₂.", "From 4.31 eV to 4.78 eV, ε₁ is negative for one polarisation and positive for another. But to count as hyperbolic it has to be larger in size than ε₂ in both, and no such range is 0.05 eV wide. Within that stretch it comes nearest at 4.46 eV, where ε is −0.77 + 4.0i across c and 0.76 + 3.9i along c."]}, "run_times": {"this_property": ["r²SCAN single point with independent-particle optics (6 atoms, 640 k-points, 84 bands, k·p interpolation between the k-points): 48 s on 4 vCPUs (AMD EPYC)."]}}